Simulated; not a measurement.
{"formula": "Ag2ZnSnS4", "space_group": "I-42m", "property": "core-level binding energy in X-ray photoemission", "of": {"line": "Zn 2p3/2"}, "method": {"name": "HSE06 without the valence electrons' spin–orbit coupling, with a core electron taken out of one atom in a supercell of 64 atoms, and the valence electrons relaxed (ΔSCF)", "program": "dft", "known_error": "In our tests without moments, this calculation in HSE06 put 15 measured lines of elements past Ti too low by 0.4 to 2.8 eV, so only differences between one element's crystals should be set against measurements."}, "notes": ["The hole leaves the supercell charged. The DFT code adds 0.26 eV for its periodic images, with the electrons' permittivity of 6.8 to 7.1 that it gives in r²SCAN.", "Counted from the valence band's top, an energy tells as much of that top as of the atom's charge, and a spectrum that is counted from the Fermi level would lie higher.", "The energies are the calculation's own, with no measured line to set their scale. In the supercell, the DFT code's search for a lower state of the electrons was off. Satellites, vibrations and surfaces are left out.", "The remaining notes are on the crystal's structure and ground state.", "A real form can lie above another if it is made at high pressure or temperature. DFT can also misrank two forms, as r²SCAN puts rutile above anatase, and hcp Co above bcc.", "r²SCAN puts Cu's and Ag's filled d levels too high, so such a compound's gap is typically 0.6 to 1.1 eV too narrow, and can close."], "caution": "The crystal's structure or ground state is in some doubt; see the notes after the results.", "structure": {"cell": {"a": 5.48, "c": 12.211}, "sites": [["Ag", "4d", 0, 0.5, 0.25], ["Zn", "2a", 0, 0, 0], ["Sn", "2b", 0, 0, 0.5], ["S", "8i", 0.2443, 0.2443, 0.1145]], "relaxed_in": "r²SCAN", "starting_structure": "a calculated one from the Materials Project"}, "values": {"binding_energy_from_the_valence_band_top_eV": 1018.43, "counted_from": "the valence band's top"}, "ground_state": {"method": "r²SCAN", "program": "dft", "energy_above_hull_meV_per_atom": 20, "magnetic_order": "none"}, "notes_on_the_results": {"notes": ["The same calculation in plain r²SCAN gives 1024.17 eV. Part of that difference is the core's own, and alike in all of the element's crystals.", "The remaining notes are on the crystal's structure and ground state.", "The crystal lies 20 meV per atom above another structure of this formula, one from Alexandria in space group I-4."]}, "run_times": {"this_property": ["HSE06 single point (8 atoms, 72 k-points): 28 s on 16 vCPUs (AMD EPYC).", "r²SCAN DFPT permittivity and Born charges with their ground state (8 atoms, 200 k-points, 960-point non-uniform k-mesh for the field's response in a reduced basis): 9.3 min on 16 vCPUs (AMD EPYC).", "pydefect, image-charge correction: 2 s on 4 vCPUs (Intel Xeon).", "HSE06 ΔSCF core-level binding energy from a ground state and a spin-polarised core-hole run (64 atoms, 9 k-points): 25 min on 32 vCPUs (Intel Xeon).", "r²SCAN single point (8 atoms, 72 k-points): 3 s on 4 vCPUs (AMD EPYC).", "r²SCAN ΔSCF core-level binding energy from a ground state and a spin-polarised core-hole run (64 atoms, 9 k-points): 1.9 min on 16 vCPUs (AMD EPYC).", "Together these used 16 vCPU-hours."]}}